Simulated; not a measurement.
{"formula": "EuMoO4F", "space_group": "P2_1/c", "property": "electric field gradients and quadrupole couplings", "method": {"name": "r²SCAN", "program": "dft", "known_error": "In our tests on 74 crystals, none a known magnet or with a U, 83 quadrupole couplings lay typically 10% from the measured ones, but small ones can be far off, and in four salts with nearly degenerate d orbitals Fe's Mössbauer splittings were mostly 1.6 to 3 times too large."}, "notes": ["The gradients are for atoms at rest. Vzz is the tensor's principal value of largest size. A coupling is the size of eQVzz/h, for the isotope's tabulated quadrupole moment Q (Stone, IAEA, INDC(NDS)-0833, 2021). A site's number counts its element's sites in the structure's order.", "Spin–orbit coupling is left out, which can move the gradients at and beside Eu. In our tests it moved some heavy elements' by next to nothing, and Bi's in Bi₂Se₃ by over half.", "The gradients are those of the magnetic state, whose order, uneven filling of the orbitals or slight distortion can give a site a gradient or an asymmetry that the structure's symmetry forbids. Where it makes a site's atoms differ, the largest is given. An NQR line leaves out the hyperfine field of that order, which would split it.", "The remaining notes are on the crystal's structure and ground state.", "r²SCAN puts Eu's filled 4f levels too high, which narrows the gap of a compound of divalent Eu or closes it, and its volume can be 5% too small. It also binds trivalent Eu too weakly, by about 0.6 eV for each Eu atom beyond its usual error, in our test against measurement.", "Beside the open 4f shell of trivalent Ce, Eu or Yb, the gap in r²SCAN usually opens at the 4f levels, and was 4 to 8 times too narrow in our tests on five oxides.", "r²SCAN can choose the wrong magnetic order, or give one to a crystal that really has none."], "caution": "Some of these results are doubtful; see the notes after them.", "structure": {"cell": {"a": 5.287, "b": 12.452, "c": 6.737, "beta": 112.89}, "sites": [["Eu", "4e", 0.1373, 0.0541, 0.2982], ["Mo", "4e", 0.424, 0.1423, 0.8699], ["O", "4e", 0.2039, 0.0636, 0.9638], ["O", "4e", 0.2673, 0.6558, 0.411], ["O", "4e", 0.3047, 0.2275, 0.2896], ["O", "4e", 0.4969, 0.071, 0.6648], ["F", "4e", 0.0387, 0.5985, 0.9554]], "relaxed_in": "r²SCAN", "starting_structure": "a calculated one from the Materials Project"}, "values": {"sites": {"Eu": {"Vzz_1e21_V_per_m2": null}, "Mo": {"Vzz_1e21_V_per_m2": 5.15, "asymmetry": 0.74, "isotope": "95Mo", "quadrupole_coupling_size_MHz": 2.74, "highest_NQR_line_MHz": 0.757}, "O1": {"Vzz_1e21_V_per_m2": 3.33, "asymmetry": 0.6, "Vzz_axis": "towards a neighbouring Mo", "isotope": "17O", "quadrupole_coupling_size_MHz": 2.06, "highest_NQR_line_MHz": 0.582}, "O2": {"Vzz_1e21_V_per_m2": -2.3, "asymmetry": 0.49, "Vzz_axis": "at 73° to its shortest bond (to Mo)", "isotope": "17O", "quadrupole_coupling_size_MHz": 1.42, "highest_NQR_line_MHz": 0.409}, "O3": {"Vzz_1e21_V_per_m2": 2.81, "asymmetry": 0.93, "Vzz_axis": "towards a neighbouring Mo", "isotope": "17O", "quadrupole_coupling_size_MHz": 1.74, "highest_NQR_line_MHz": 0.465}, "O4": {"Vzz_1e21_V_per_m2": 3.24, "asymmetry": 0.09, "Vzz_axis": "towards a neighbouring Mo", "isotope": "17O", "quadrupole_coupling_size_MHz": 2.01, "highest_NQR_line_MHz": 0.601}, "F": {"Vzz_1e21_V_per_m2": 2.18, "asymmetry": 0.94}}}, "ground_state": {"method": "r²SCAN", "program": "dft", "energy_above_hull_meV_per_atom": 0, "magnetic_order": "ferromagnetic", "kind_of_order_is_decided_in_this_method": false}, "notes_on_the_results": {"notes": ["In 10²¹ V/m², Vzz comes out as +7.16 (asymmetry 0.75) at Eu. That isn't given as a value, since the f shell isn't half full, and this calculation can't be relied on for which of its orbitals are filled.", "By Löwdin's projections, O1's p orbital along the axis of Vzz holds 1.54 electrons, and the two across it 1.66 each on average; O3's p orbital along the axis of Vzz holds 1.51 electrons, and the two across it 1.63 each on average; O4's p orbital along the axis of Vzz holds 1.54 electrons, and the two across it 1.65 each on average. These counts move charge from anions to cations, so they compare only between sites with like neighbours, and to about 0.03 electron. In our tests an imbalance of under 0.2 electron followed the gradient poorly.", "Where the asymmetry is near 1, Vzz's sign and axis say little.", "The remaining notes are on the crystal's structure and ground state.", "Its Eu has a moment of about 6 μB, which marks it as trivalent, or nearly so. The real trivalent ion has no moment in its ground state, since its orbital moment, which is left out here, cancels its spin. r²SCAN also puts its one empty majority-spin 4f level at or just above the Fermi level, which closes any real gap or makes it far too narrow.", "The magnetic order is undecided, since the lowest states are too close to rank with confidence.", "The gap depends on the order: in r²SCAN and on the same k-points, another state, with opposed spins and no net moment, has a gap that is 0.09 eV wider."]}, "run_times": {"this_property": ["r²SCAN single point with electric field gradients (28 atoms, 96 k-points, spin-polarised): 1.8 min on 16 vCPUs (AMD EPYC).", "r²SCAN single point (28 atoms, 96 k-points, spin-polarised): 2.4 min on 16 vCPUs (AMD EPYC).", "Together these used 68 vCPU-minutes."]}}